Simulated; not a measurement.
{"material": "amorphous Sb₄₆Te₅₄", "nominal_atomic_percent": {"Sb": 46.0, "Te": 54.0}, "how_its_cells_were_made": "A learned potential (a NEP) cooled 6 melts of about 100 atoms (starting temperature 1200 K) at 0.7 to 6.3 K/ps, under 0.3 GPa, and another, PET-MAD, annealed them. VASP, in r²SCAN+rVV10 without spin, then relaxed each glass's atoms and volume at 0 K. The melts were cooled under a load, which was chosen to bring six trial glasses near their measured densities. So fast a quench leaves more disorder than a real glass has, and the composition may really crystallise or unmix.", "cell": "Number 6 of 6. One cell's values scatter about the glass's.", "atoms_in_the_cell": {"Sb": 46, "Te": 54}, "structure": {"method": "A learned potential's quench, last relaxed in r²SCAN+rVV10 by our DFT code.", "cubic_cell_side_angstrom": 15.24, "positions_angstrom": {"Sb": [[10.01, 10.15, 1.38], [6.42, 2.52, 4.43], [10.12, 5.1, 12.36], [4.84, 9.61, 5.94], [5.52, 12.29, 10.39], [12.01, 1.62, 12.21], [4.61, 13.32, 1.01], [5.76, 7.96, 12.05], [1.34, 11.48, 0.77], [15.03, 13.84, 1.35], [2.31, 1.39, 11.14], [13.97, 14.57, 13.99], [7.26, 3.8, 14.38], [5.14, 3.41, 8.42], [13.97, 15.05, 7.86], [9.81, 13.48, 7.76], [6.39, 11.04, 0.45], [12.73, 3.84, 8.47], [11.99, 12.58, 13.16], [15.18, 12.57, 10.34], [6.9, 8.77, 3.98], [5.91, 14.37, 8.35], [3.34, 5.04, 14.82], [1.35, 14.6, 4.82], [9.99, 14.0, 1.44], [3.73, 6.93, 5.74], [1.1, 1.27, 7.04], [4.27, 11.54, 3.84], [0.56, 3.13, 2.78], [14.75, 6.72, 4.43], [2.06, 0.22, 0.53], [12.58, 3.29, 4.62], [14.86, 4.62, 12.02], [11.57, 1.17, 0.86], [14.23, 9.74, 0.77], [1.98, 7.47, 3.01], [4.54, 13.47, 13.23], [8.69, 8.98, 9.64], [8.27, 12.5, 11.27], [7.99, 5.91, 6.69], [1.69, 10.41, 7.18], [9.63, 15.07, 4.12], [11.36, 7.41, 11.15], [1.81, 8.95, 13.03], [10.97, 9.68, 5.29], [6.74, 14.85, 4.13]], "Te": [[14.96, 4.03, 6.17], [2.07, 10.71, 10.01], [9.41, 7.3, 14.63], [1.32, 7.61, 7.19], [7.38, 12.64, 6.62], [13.53, 5.05, 2.35], [5.04, 0.71, 11.61], [13.66, 10.64, 12.05], [10.41, 3.11, 10.27], [9.91, 2.37, 2.87], [1.1, 13.57, 12.81], [10.57, 11.13, 9.19], [4.8, 2.64, 0.09], [13.87, 9.38, 3.53], [2.96, 1.03, 3.12], [0.81, 7.5, 0.32], [14.08, 10.93, 7.54], [5.24, 6.28, 8.18], [12.71, 4.32, 13.76], [13.86, 0.95, 3.48], [2.79, 6.73, 11.79], [12.04, 12.07, 2.12], [7.35, 13.67, 13.65], [11.01, 5.53, 6.27], [9.68, 1.26, 13.93], [5.94, 6.4, 14.72], [8.21, 9.68, 12.46], [1.53, 11.07, 3.56], [10.33, 7.96, 3.13], [2.2, 14.68, 9.07], [5.87, 9.69, 9.28], [8.15, 2.89, 6.59], [8.02, 11.68, 2.78], [0.56, 2.59, 15.23], [11.92, 8.4, 13.76], [13.59, 13.05, 5.83], [3.62, 13.36, 6.09], [4.0, 2.85, 5.86], [13.88, 6.61, 10.23], [7.65, 5.87, 10.7], [6.42, 3.46, 11.52], [4.86, 9.07, 1.85], [12.35, 7.88, 6.97], [6.65, 0.04, 1.3], [6.63, 5.93, 4.2], [9.56, 5.08, 1.01], [8.49, 9.05, 6.54], [8.43, 15.08, 9.68], [4.32, 10.27, 13.34], [11.78, 1.45, 7.09], [11.98, 14.22, 10.82], [14.43, 2.27, 10.32], [2.55, 3.7, 9.51], [3.21, 5.0, 2.45]]}}, "density": {"method": "The volume that VASP's r²SCAN+rVV10 gave after the learned potential's quench.", "known_error": "It was about 4% under the measured density in 32 chalcogenide glasses and films.", "g_per_cm3": 5.86}, "thermal_conductivity": {"method": "Calculated by the harmonic theory of Allen and Feldman, in r²SCAN+rVV10 without spin, by our plane-wave PAW DFT code. That relaxed the cell's atoms again at its volume, to 0.003 eV/Å, and found its force constants by perturbation theory, at 300 eV and Γ. They were interpolated to 4×4×4 wavevectors. The long-ranged forces of the Born charges are left out in this cell, and the levels there are smeared by 0.05 eV. A mode's diffusivity sums its couplings to the others by the heat flux, and we gave that sum's delta function a Gaussian's standard deviation of 0.26 meV, which is four spacings of the lower half of the modes. The modes have Bose–Einstein statistics, and the structure is frozen at every temperature. Anharmonicity, the long free paths of sound waves, any electrons' heat and a film's interfaces are left out.", "known_error": "It usually reads low, and it failed its check on changes. For about 35 chalcogenide glasses and films at room temperature, it gave a median of about 0.75 of the measured value, and 0.6 to 1.15 for eight in ten. Most bulk selenides read about 0.7, as did Ge₂Sb₂Te₅, the best-measured film, while one laboratory's films and two Te-rich glasses mostly read high. It followed the changes among bulk Ge–Ga–Se glasses, but among like tellurides it did worse than assuming none. Other temperatures are unchecked, and many such glasses soften or crystallise below 600 K.", "cautions": ["Some of these results are doubtful; see the notes after them."], "at_300_k_w_per_m_k": 0.153, "along_x_y_and_z_at_300_k_w_per_m_k": [0.128, 0.17, 0.16], "by_temperature_w_per_m_k": {"100 K": 0.142, "150 K": 0.148, "200 K": 0.151, "250 K": 0.152, "300 K": 0.153, "400 K": 0.153, "500 K": 0.154, "600 K": 0.154}, "notes_on_the_results": {"cautions": ["In this cell, some interpolated modes away from Γ are imaginary, and are left out.", "Its response to a field was very uneven, or off by over 10% by the program's estimate, so it was run again without the field."]}}, "notes_on_the_results": {"remarks": ["4 of the 6 melts showed Bragg peaks at first, and ended amorphous only when cooled again, faster."]}, "run_times": ["r²SCAN+rVV10 relaxation, perturbation theory with a field and Allen–Feldman sums in our DFT code (100 atoms): 3,635 s on 16 vCPUs (AMD EPYC).", "r²SCAN+rVV10 relaxation, perturbation theory and Allen–Feldman sums in our DFT code (100 atoms): 3,406 s on 16 vCPUs (AMD EPYC)."]}